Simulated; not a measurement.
{"formula": "MgInNpCl6", "space_group": "P-31c", "property": "relaxed structure and formation energy", "method": {"name": "r²SCAN+U (U = 1 eV on Np)", "program": "dft", "known_error": "On 18 oxides and halides of Np and Pu in our tests, each left out of the fit of its elements' energies, it missed measured formation enthalpies by 0.04 eV per atom on average, but, partly against estimated enthalpies, it put some halides 0.05 to 0.27 too low."}, "notes": ["A learned potential took the relaxation's first steps, and DFT finished it. No distortion of lower symmetry was looked for, except any that an order of spins or orbitals brings, so the crystal may be unstable against one.", "The values with spin–orbit coupling rest on a further run, with no atom moved and the spins started along c. All the others leave it out.", "The hull is built from a list of measured and predicted phases of these elements, in the same method. Most of those were relaxed by a learned potential and then loosely by DFT, which in a few left the potential's cell as it was.", "The energies of the metals with a U, and of O₂, F₂ and Cl₂, each have a shift that is fitted to measured formation enthalpies.", "In our tests on halides, partly against estimated enthalpies, the method favoured trivalent Np too much, by up to 0.25 eV per atom, which bears on the energy above the hull.", "The formation energy is relative to hcp Mg, tetragonal In, Np's fitted energy and Cl₂'s fitted energy.", "Our list of phases has no other structure of this formula, so none was compared.", "The moments on neptunium are the spins alone, without the orbital moment, which opposes the spin and is usually as large or larger. The real moments on neptunium, and their order, may be quite different, or they may vanish.", "Neptunium has no stable isotope, so this crystal is radioactive.", "The formation energy isn't corrected for spin–orbit coupling.", "In our tests on NpO₂ and PuO₂, the gap in r²SCAN+U was 0.9 to 1.4 eV too narrow (against the measured gaps in McCleskey et al., J. Appl. Phys. 113, 013515, 2013).", "With spin–orbit coupling a gap in r²SCAN+U is usually too narrow, so it needn't be nearer the real one than the gap without.", "r²SCAN+U can choose the wrong magnetic order, or give one to a crystal that really has none."], "caution": "Some of these results are doubtful; see the notes after them.", "structure": {"cell": {"a": 6.947, "c": 13.443}, "sites": [["Mg", "2c", "1/3", "2/3", 0.25], ["In", "2b", 0, 0, 0], ["Np", "2d", "2/3", "1/3", 0.25], ["Cl", "12i", 0.0267, 0.3822, 0.1418]], "relaxed_in": "r²SCAN+U (U = 1 eV on Np)", "before_relaxation": {"source": "a calculated one from the Alexandria database", "space_group": "P-31c", "cell": {"a": 6.941, "c": 13.744}, "sites": [["Mg", "2c", "1/3", "2/3", 0.25], ["In", "2b", 0, 0, 0], ["Np", "2d", "2/3", "1/3", 0.25], ["Cl", "12i", 0.0225, 0.3823, 0.1431]]}}, "values": {"formation_energy_eV_per_atom": -1.966, "energy_above_hull_meV_per_atom": 60, "band_gap_eV": 2.87, "gap_is_direct": false, "least_direct_gap_eV": 2.89, "density_g_per_cm3": 3.48, "volume_Å3_per_atom": 31.22, "magnetic_order": "ferromagnetic", "kind_of_order_is_decided_in_this_method": false, "net_moment_μB_per_formula_unit": 4.0, "band_gap_with_spin_orbit_eV": 2.72, "dimensions_of_bonding": 3, "is_polar": false, "nearest_neighbours_Å": {"Mg–Cl": 2.52, "Np–Cl": 2.76, "In–Cl": 3.2}, "neighbours": {"Mg": "6 Cl at 2.52 Å [MgCl₆ octahedron, angles 86 to 94°]", "In": "6 Cl at 3.20 Å [InCl₆ octahedron]", "Np": "6 Cl at 2.76 Å [NpCl₆ octahedron, angles 77 to 95°]", "Cl": "1 Mg at 2.52 Å, 1 Np at 2.76 Å and 1 In at 3.20 Å"}, "lowest_mixture_of_other_formulas": [{"formula": "MgInCl3", "space_group": "Pnma", "share_of_atoms": 0.556, "formation_energy_eV_per_atom": -1.678, "structure_is_by_analogy": true}, {"formula": "NpCl3", "space_group": "P6_3/m", "share_of_atoms": 0.444, "formation_energy_eV_per_atom": -2.461, "structure_is_from": "the Materials Project"}], "energy_above_that_mixture_meV_per_atom": 60}, "notes_on_the_results": {"notes": ["The lowest orders that were compared lie within 1 meV per magnetic atom of each other, so in this method the crystal would order only below about 10 K, if at all, unless other pairs of spins couple more strongly.", "Through its 6 Cl, Mg shares edges with 3 Np, and corners with 6 In. Through its 6 Cl, In shares corners with 6 Mg and 6 Np. Through its 6 Cl, Np shares edges with 3 Mg, and corners with 6 In.", "The magnetic order is undecided, since the lowest states are too close to rank with confidence.", "Occupations of the f shells' natural orbitals, out of 1 for each spin, with U = 1 eV on Np: Np, majority 1.00 × 2, 0.99 × 2, 0.05, 0.02 × 2 and minority 0.04, 0.03 × 2, 0.01 × 3, 0.00. These 5f orbitals are found without spin–orbit coupling, which would mix them, so the real states are combinations of them.", "The electrons with a U may settle in several states, and this is the lowest that a search found in this cell.", "The band gap is indirect, from a point near k = (0.12, 0.12, 0.02) to a point near k = (0.61, −0.28, 0.33). Both edges of the gap belong to the majority spin. The least direct gap within one spin lies at a point near k = (0.12, 0.12, 0.02). Here k is in the reciprocal axes of the conventional cell."]}, "run_times": {"relaxation_and_ground_state": ["The learned potential PET-OMat, first guess at the structure, which DFT may not use (18 atoms): 7 s on 4 vCPUs (AMD EPYC).", "r²SCAN+U single point, 8 runs (18 atoms, spin-polarised): from 34 s (12 k-points, light settings) to 2.2 min (32 k-points) on 4 vCPUs (Intel Xeon), summing to 8.0 min.", "r²SCAN+U single point, 4 runs (36 atoms, spin-polarised, light settings): from 9 s (9 k-points) to 82 s (16 k-points) on 16 vCPUs, summing to 2.7 min.", "r²SCAN+U search for the lowest filling of the orbitals, 2 runs (18 atoms, 12 k-points, spin-polarised, light settings): 34 to 43 s each on 4 vCPUs (Intel Xeon).", "r²SCAN+U relaxation, 3 runs (18 atoms, spin-polarised): from 25 s (75 k-points, 2 steps) to 2.5 min (32 k-points, 10 steps) on 16 vCPUs, summing to 4.6 min.", "r²SCAN+U single point with band energies, 4 runs (18 atoms, spin-polarised): from 23 s (75 k-points, bands at 31 k-points) to 60 s (75 k-points, bands at 30 k-points) on 16 vCPUs, summing to 2.5 min.", "r²SCAN+U+SOC single point with band energies, 2 runs (18 atoms, 12 k-points): 2.5 min (bands at 17 k-points) and 19 min (with a search for the band edges over many further k-points) on 16 vCPUs (Intel Xeon).", "Together these used 9.1 vCPU-hours."]}}